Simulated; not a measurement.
{"formula": "ScIr3B3", "space_group": "P6_3/m", "property": "optical response and colour of a metal", "method": {"name": "r²SCAN", "program": "dft", "known_error": "In our tests on 21 metals, its reflectance near 633 nm missed the measured one by 4 percentage points in the median, but by 19 to 28 in copper, TiN and AuAl₂, and in an earlier test by 38 in VN."}, "notes": ["The spectrum is that of independent particles, without local fields or spin–orbit coupling. The free electrons' damping isn't calculated, but taken as 0.1 eV. The transitions between bands are smeared by 0.1 eV, and their lifetimes, which would smooth peaks and dips, are left out.", "A reflectance is a flat surface's at normal incidence, and the colour is that of its mirror reflection in daylight. They and ε are means over polarisations. The film is free-standing and has that mean ε, and the sunlight is AM1.5G. The sphere is far smaller than the wavelength, and a value for a range is a mean over photon energy. The dip is the lowest clear local minimum from 390 to 750 nm, and its place is only rough.", "The lowest plasmon is taken as the first energy at which ε₁ rises through zero with an ε₂ under 2, or under 5 if that zero is sharp."], "structure": {"cell": {"a": 7.432, "c": 3.562}, "sites": [["Sc", "2c", "1/3", "2/3", 0.25], ["Ir", "6h", 0.3301, 0.0688, 0.25], ["B", "6h", 0.4451, 0.3926, 0.25]], "relaxed_in": "r²SCAN", "starting_structure": "a calculated one from the Alexandria database"}, "values": {"unscreened_plasma_energy_of_free_electrons_eV": 4.07, "least_unscreened_plasma_energy_over_polarisations_eV": 2.08, "polarisation_of_plasmon_and_onset": "along c", "lowest_plasmon_eV": null, "interband_onset_eV": null, "reflectance_percent": {"450 nm": 53, "550 nm": 48, "633 nm": 46, "650 nm": 47}, "permittivity_at_633_nm": {"ε1": 6.8, "ε2": 16}, "dip_in_reflectance": {"wavelength_nm": 630, "reflectance_percent": 46}, "interband_ε2": {"0.5 eV": 70, "0.75 eV": 39, "1 eV": 29, "1.25 eV": 26, "1.5 eV": 24, "2 eV": 16, "3 eV": 18, "5 eV": 9.4}, "colour_CIELAB": {"L*": 75, "a*": -1, "b*": -4, "C*": 4}, "sunlight_absorbed_by_an_opaque_piece_percent": 44, "daylight_through_a_10_nm_film_percent": 24, "width_of_hyperbolic_range_eV": 0.0, "absorption_of_a_small_sphere_in_water_um2_per_um3": {"400 to 700 nm": 12, "700 to 1350 nm": 5.4}, "mean_interband_ε2_from_800_to_2500_nm": 34}, "ground_state": {"method": "r²SCAN", "program": "dft", "energy_above_hull_meV_per_atom": 103, "magnetic_order": "none"}, "notes_on_the_results": {"notes": ["The free electrons' plasma energy is 4.07 eV (2.1 across c and 6.4 along c). The plasmon is given for light polarised along c, where the crystal conducts best. That polarisation's ε₁ first rises through zero at 1.98 eV, but with an ε₂ of 15 that is too damped to count as a plasmon. That polarisation has no plasmon up to 24 eV.", "Up to 8 eV, the mean ε₂ of the transitions between bands has a local peak of 22 at 2.6 eV. For light polarised along c, the ε₂ of the transitions between bands is already over 1 at 0.3 eV, the lowest energy that is looked at, so no onset is given.", "At 633 nm, by axis, ε is 10 + 16i across c and −0.11 + 15i along c. Depending on the polarisation, it reflects 45% across c and 49% along c, a contrast of 5 points by the unrounded values.", "The absorption of a small sphere of it in water has no strong, clear peak between 0.5 and 5 eV, but rises to 56 μm² per μm³ by 5 eV. The sphere's plasmon needs ε₁ near −3.5 and a small ε₂.", "From 0.3 eV, the lowest energy that is looked at, to 1.97 eV, ε₁ is negative for one polarisation and positive for another, and that is the widest of several such stretches. But to count as hyperbolic it has to be larger in size than ε₂ in both, and no such range is 0.05 eV wide. Within that stretch it comes nearest at 1.72 eV, where ε is 6.8 + 17i across c and −5.2 + 12i along c."]}, "run_times": {"this_property": ["r²SCAN single point with independent-particle optics (14 atoms, 432 k-points, 169 bands, k·p interpolation between the k-points): 2.5 min on 4 vCPUs (Intel Xeon)."]}}